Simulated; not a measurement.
{"formula": "TlPdBr3", "space_group": "C2/c", "property": "electric field gradients and quadrupole couplings", "method": {"name": "r²SCAN+rVV10", "program": "dft", "known_error": "In our tests on 74 crystals, 83 quadrupole couplings of various elements lay typically 10% from the measured ones, and within 25% four times in five, though small ones can be far off."}, "notes": ["The gradients are for atoms at rest. Vzz is the tensor's principal value of largest size. A coupling is the size of eQVzz/h, for the isotope's tabulated quadrupole moment Q (Stone, IAEA, INDC(NDS)-0833, 2021). A site's number counts its element's sites in the structure's order.", "Spin–orbit coupling is left out, which can move the gradients at and beside Tl. In our tests it moved some heavy elements' by next to nothing, and Bi's in Bi₂Se₃ by over half.", "We haven't compared a gradient at Tl with measurement, so the known error doesn't cover it."], "caution": "The crystal's structure or ground state is in some doubt; see the notes after the results.", "values": {"sites": {"Tl": {"Vzz_1e21_V_per_m2": 9.78, "asymmetry": 0.58}, "Pd": {"Vzz_1e21_V_per_m2": null}, "Br1": {"Vzz_1e21_V_per_m2": -36.6, "asymmetry": 0.32, "Vzz_axis": "along a", "isotope": "79Br", "quadrupole_coupling_size_MHz": 273, "highest_NQR_line_MHz": 139}, "Br2": {"Vzz_1e21_V_per_m2": 34.8, "asymmetry": 0.14, "Vzz_axis": "towards a neighbouring Pd", "isotope": "79Br", "quadrupole_coupling_size_MHz": 260, "highest_NQR_line_MHz": 130}}}, "structure": {"cell": {"a": 7.201, "b": 11.504, "c": 7.234, "beta": 90.13}, "sites": [["Tl", "4e", 0, 0.3429, 0.25], ["Pd", "4a", 0, 0, 0], ["Br", "4e", 0, 0.8561, 0.25], ["Br", "8f", 0.2202, 0.4123, 0.6331]], "relaxed_in": "r²SCAN+rVV10", "starting_structure": "a calculated one from the Alexandria database"}, "ground_state": {"method": "r²SCAN+rVV10", "program": "dft", "energy_above_hull_meV_per_atom": 27, "magnetic_order": "none"}, "notes_on_the_results": {"notes": ["In 10²¹ V/m², Vzz comes out as −19.5 (asymmetry 0.16) at Pd. That isn't given as a value, since it's what is left of large parts that cancel, on which our codes have disagreed.", "By Löwdin's projections, Br1's p orbital along the axis of Vzz holds 1.91 electrons, and the two across it 1.64 each on average; Br2's p orbital along the axis of Vzz holds 1.59 electrons, and the two across it 1.87 each on average. These counts move charge from anions to cations, so they compare only between sites with like neighbours, and to about 0.03 electron. In our tests such counts followed large changes of a gradient, but not always those of about 10%.", "The remaining notes are on the crystal's structure and ground state.", "The crystal's relaxation began in space group P-1 with 10 atoms in the primitive cell, and ended within 0.03 Å of the higher symmetry of space group C2/c.", "In our tests on compounds of Rh, Ir, Pd, Pt or Au with oxygen or a halogen, so narrow a gap in r²SCAN+rVV10 was typically 45 to 65% narrower than HSE06's, which may itself be too wide."]}, "run_times": {"this_property": ["r²SCAN+rVV10 single point with electric field gradients (10 atoms, 144 k-points): 15 s on 16 vCPUs (AMD EPYC).", "r²SCAN+rVV10 single point (10 atoms, 144 k-points): 18 s on 16 vCPUs (Intel Xeon).", "Together these used 8.8 vCPU-minutes."]}}